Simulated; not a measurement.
{"guest": "P", "face": "Mo(100)", "about": "P on the face and between the atoms under it. That bears on whether it gathers at the face of a growing film of Mo, or is buried in it.", "coverage": "1 P atom in the cell, or 1.3 on each nm²", "method": "Plane-wave PAW DFT in VASP 6.6.1, with its usual datasets at 450 eV. rev-vdW-DF2 made the structures, from the proposals of the learned potential PET-MAD. RPBE, BEEF-vdW and r²SCAN+rVV10 are single points on those, with all lengths scaled to each one's own lattice. The face is an ideal one, in a small cell with no other defect, and energies are electronic unless they say otherwise. The slab is Mo56, 9.3 Å thick with its lowest 16 atoms held, in a cell of 0.79 nm² by 22.9 Å. Its k-mesh is 3×3 for structures and 4×4 shifted for energies, which are extrapolated from a Gaussian smearing of 0.2 eV, and have a dipole correction. The slab's runs have no spin, and each state was tested for a magnet from one start in rev-vdW-DF2. Against rev-vdW-DF2's, lengths are +0.9% in RPBE, +0.6% in BEEF-vdW, +0.0% in r²SCAN+rVV10. A depth is measured from the surface that a ball of radius 4 Å traces as it rolls over the film's nuclei. An atom is on the face where that is negative, shallow down to 2.15 Å, and deep from there to 4.3 Å.", "search": "PET-MAD relaxed 113 starts of the atom, on the face and under it, and found 10 minima that leave the other atoms on their sites. DFT relaxed the lowest few of each zone, and also started in up to three shallow holes where PET-MAD has no minimum. A zone's state is the lowest that ended there. Any structure in which whole planes of the film had slid was set aside, even if lower, since these values are for the unfaulted film. PET-MAD then tried 96 bands between near minima, and 48 pushes of the atom. A top is the highest saddle that DFT converged on the lowest route that was found between two states, and was followed down on both sides. A route may begin at any site on the face whose depth is less than −0.8 Å, since moves along the face are taken to be easier. A lower state or route may exist, and a hop this near the face needn't have the bulk's barrier. Last, as a test, each buried state with a film atom over 0.6 Å off its clean site was shaken at random, by about 0.08 Å an atom, and relaxed again. One such shake can miss an unstable state.", "known_errors": ["Our check against measurements, mostly quoted ones, had only lone atoms in pure metals, with no halogen and only two on a lattice site. It added the interstitials' zero-point energies. For the deepest H's energy against the enthalpy of solution in the bulk, in 14 cases (H), rev-vdW-DF2 was off by a mean 0.11 eV (24% of their mean size), and by 21% in the changes between them, which met our mark. The first figure is 42% in RPBE, 52% in BEEF-vdW and 23% in r²SCAN+rVV10. For the face's state against the deepest, beside the enthalpy of segregation, in 15 cases (C, S, Si and H), rev-vdW-DF2 was off by a mean 0.29 eV (23% of their mean size), and by 56% in the changes between them, which missed our mark. The first figure is 25% in RPBE, 25% in BEEF-vdW and 30% in r²SCAN+rVV10. Those on a lattice site were off by 0.70 eV (50%) and 0.75 eV (79%), against measurements that we had marked beforehand as weak.", "For the barriers against measured ones, most of which are of diffusion in the bulk and were set beside the inner hop's, in 15 cases (C, H, N and O), rev-vdW-DF2 was off by a mean 0.24 eV (18% of their mean size), and by 34% in the changes between them, which missed our mark. The first figure is 17% in RPBE, 19% in BEEF-vdW and 19% in r²SCAN+rVV10.", "In random samples, the differences between a case's states and tops moved by a mean 0.01 eV (1% of their mean size) and at most 0.10 eV, in 174 cases, with two more k-points each way in rev-vdW-DF2. Lone atoms' formation energies then moved by a mean 0.01 eV (1% of their mean size) and at most 0.14 eV, in 171 cases. The Bader charges' grid wasn't tested.", "Our DFT code, a second code with its own datasets, differed on the energies between states and tops by a mean 0.02 eV (1% of their mean size) and at most 0.14 eV, in 122 cases, and in r²SCAN+rVV10 by a mean 0.02 eV (1% of their mean size) and at most 0.15 eV, in 122 cases. It didn't repeat the formation energies.", "On lattice sites, a larger slab moved those differences in rev-vdW-DF2 by a mean 0.11 eV (13% of their mean size) and at most 0.53 eV, in 18 cases, and the formation energies by a mean 0.09 eV (5% of their mean size) and at most 0.59 eV, in 20 cases.", "Between the atoms, a larger slab moved those differences in rev-vdW-DF2 by a mean 0.08 eV (4% of their mean size) and at most 0.37 eV, in 9 cases, and the formation energies by a mean 0.05 eV (4% of their mean size) and at most 0.20 eV, in 9 cases.", "With three times the starts, on the same potential, 1 of 119 states and 1 of 15 tops were new or over 0.05 eV lower."], "states": {"on the face": {"formation_energy_eV": {"from": "PH3 less 3/2 H2, in the gas", "rev-vdW-DF2": -3.4, "RPBE": -2.93, "BEEF-vdW": -3.23, "r²SCAN+rVV10": -3.41, "range": "0.48 eV, 15% of their mean size", "signs": "agree"}, "in_rev-vdW-DF2": {"depth_Å": -1.77, "height_over_the_clean_face's_outermost_atoms_Å": 1.11, "nearest_neighbours_Å": {"Mo": [2.48, 2.48, 2.49, 2.49, 2.58]}, "bader_charge_e": -0.88, "largest_move_of_a_film_atom_Å": 0.3, "strain_energy_of_the_film_without_its_guests_on_the_structures_mesh_eV": 0.3, "wavenumbers_cm-1": "280 282 288", "it_and_its_neighbours_Å": "P 0.00 0.00 1.11; Mo -2.23 0.00 0.03; Mo 0.00 -2.23 0.02; Mo 2.24 0.00 0.03; Mo -0.01 2.24 0.03; Mo 0.00 0.00 -1.47"}}, "shallow": "No minimum was found that leaves the other atoms on their sites. DFT's starts there ended 3 on the face and 2 with one of the film's atoms moved by over 1.5 Å. The lowest structure at that depth, with one of the film's atoms moved by over 1.5 Å, lies +4.18 eV from the state on the face, in rev-vdW-DF2 on the structures' mesh.", "deep": {"formation_energy_eV": {"from": "PH3 less 3/2 H2, in the gas", "rev-vdW-DF2": 3.07, "RPBE": 3.3, "BEEF-vdW": 3.04, "r²SCAN+rVV10": 3.25, "range": "0.26 eV, 8% of their mean size", "signs": "agree"}, "energy_over_that_on_the_face_eV": {"rev-vdW-DF2": 6.47, "RPBE": 6.22, "BEEF-vdW": 6.28, "r²SCAN+rVV10": 6.66, "range": "0.44 eV, 7% of their mean size", "signs": "agree"}, "in_rev-vdW-DF2": {"depth_Å": 4.06, "height_over_the_clean_face's_outermost_atoms_Å": -4.3, "nearest_neighbours_Å": {"Mo": [2.18, 2.21, 2.31, 2.33, 2.33, 2.34]}, "bader_charge_e": -0.92, "largest_move_of_a_film_atom_Å": 0.91, "strain_energy_of_the_film_without_its_guests_on_the_structures_mesh_eV": 3.78, "wavenumbers_cm-1": "384 386 567", "it_and_its_neighbours_Å": "P 0.00 0.00 -4.30; Mo 0.14 0.00 -2.13; Mo 0.04 0.00 -6.51; Mo -2.30 0.00 -4.56; Mo 0.04 -2.32 -4.53; Mo 0.04 2.32 -4.53; Mo 2.33 0.00 -4.52"}}}, "barriers": {"from the face to the deep state": "Unknown, which doesn't show that it's high. The search hadn't ended after 34 DFT calculations."}, "run_times": ["rev-vdW-DF2 single points on a crystal at several volumes in VASP (1 atoms): 353 s on 16 vCPUs (AMD EPYC).", "RPBE single points on a crystal at several volumes in VASP (1 atoms): 25 s on 16 vCPUs (AMD EPYC).", "BEEF-vdW single points on a crystal at several volumes in VASP (1 atoms): 420 s on 16 vCPUs (AMD EPYC).", "r²SCAN+rVV10 single points on a crystal at several volumes in VASP (1 atoms): 94 s on 16 vCPUs (AMD EPYC).", "a search with the learned potential PET-MAD, 4 runs (56 to 57 atoms): 44 to 5,813 s each on 16 vCPUs (AMD EPYC, Intel Xeon).", "rev-vdW-DF2 relaxation of a slab in VASP, with the learned potential PET-MAD choosing the steps, 14 runs (56 to 57 atoms): 858 to 5,008 s each on 16 vCPUs (AMD EPYC, Intel Xeon).", "rev-vdW-DF2 single point on a slab in VASP, with Bader's charges by critic2, 3 runs (56 to 57 atoms): 984 to 1,481 s each on 16 vCPUs (AMD EPYC).", "RPBE, BEEF-vdW and r²SCAN+rVV10 single points on a slab in VASP, 3 runs (56 to 57 atoms): 2,593 to 3,835 s each on 16 vCPUs (AMD EPYC, Intel Xeon).", "rev-vdW-DF2 test for spin in VASP (56 atoms): 5,127 s on 16 vCPUs (AMD EPYC).", "rev-vdW-DF2 test for spin, force constants of a guest, and single point without it in VASP, 2 runs (57 atoms): 4,358 to 13,960 s each on 16 vCPUs (AMD EPYC, Intel Xeon).", "rev-vdW-DF2 search for a saddle in VASP, with the learned potential PET-MAD choosing the steps, 2 runs (57 atoms): 2,571 to 3,592 s each on 16 vCPUs (Intel Xeon).", "rev-vdW-DF2 relaxations from a saddle's two sides in VASP, with the learned potential PET-MAD choosing the steps (57 atoms): 6,678 s on 16 vCPUs (Intel Xeon).", "rev-vdW-DF2 band between two minima in VASP, with the learned potential PET-MAD choosing the steps (57 atoms): 29,139 s on 32 vCPUs (AMD EPYC).", "rev-vdW-DF2 relaxation of a molecule, and its single points in four functionals, in VASP, 2 runs (2 to 4 atoms): 132 to 197 s each on 16 vCPUs (AMD EPYC)."]}